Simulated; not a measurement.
{"formula": "Cs3TlNi2F9", "space_group": "P-3m1", "property": "relaxed structure and formation energy", "method": {"name": "r²SCAN+U (U = 2.4 eV on Ni)", "program": "our DFT code", "known_error": "On oxides and halides with a U in our tests, it missed measured formation enthalpies by 0.03 eV per atom and volumes by 1% on average. Its competing phases and elements may have used any of our builds. Put on one zero, their energies agreed within 0.13 meV per atom in nine of ten, but about one magnetic run in fifty ended in another state."}, "notes": ["A learned potential took the relaxation's first steps, and DFT finished it. No distortion of lower symmetry was looked for, except any that an order of spins or orbitals brings, so the crystal may be unstable against one.", "The values with spin–orbit coupling rest on a further run, with no atom moved and the spins started along c. All the others leave it out. In our tests on six compounds, our DFT code and VASP differed by 0.01 eV per atom on average in the coupling's effect on the formation energy.", "The hull is built from a list of measured and predicted phases of these elements, in the same method. Most of those were relaxed by a learned potential and then loosely by DFT, which in a few left the potential's cell as it was.", "The energies of the metals with a U, and of O₂, F₂ and Cl₂, each have a shift that is fitted to measured formation enthalpies.", "In our tests on fluorides of Cr and Co, the method favoured the metal's higher valence by about 0.2 eV per metal atom, which bears on the energy above the hull.", "A label such as Cs1 counts that element's sites, in the structure's order.", "The formation energy is relative to bcc Cs, hcp Tl, Ni's fitted energy and F₂'s fitted energy.", "Our list of phases has no other structure of this formula, so none was compared.", "Its gap is called direct or indirect in the zone of the magnetic cell, which is twice as large as the crystal's primitive cell and folds its bands.", "In our tests on five chlorides and bromides, the gap in r²SCAN with a U was up to 1.5 eV too narrow. We have tested no fluoride, whose gap may be several eV too narrow.", "r²SCAN+U can choose the wrong magnetic order, or give one to a crystal that really has none."], "caution": "Some of these results are doubtful; see the notes after them.", "structure": {"cell": {"a": 6.135, "c": 7.561}, "sites": [["Cs", "1a", 0, 0, 0], ["Cs", "2d", "1/3", "2/3", 0.3299], ["Tl", "1b", 0, 0, 0.5], ["Ni", "2d", "1/3", "2/3", 0.8497], ["F", "3e", 0.5, 0, 0], ["F", "6i", 0.182, 0.818, 0.6905]], "relaxed_in": "r²SCAN+U (U = 2.4 eV on Ni)", "before_relaxation": {"source": "a calculated one from the Alexandria database", "space_group": "P-3m1", "cell": {"a": 6.221, "c": 7.669}, "sites": [["Cs", "1a", 0, 0, 0], ["Cs", "2d", "1/3", "2/3", 0.3292], ["Tl", "1b", 0, 0, 0.5], ["Ni", "2d", "1/3", "2/3", 0.8492], ["F", "3e", 0.5, 0, 0], ["F", "6i", 0.1817, 0.8183, 0.69]]}}, "values": {"formation_energy_eV_per_atom": -2.512, "energy_above_hull_meV_per_atom": 57, "band_gap_eV": 0.24, "gap_is_direct": false, "least_direct_gap_eV": 0.55, "density_g_per_cm3": 6.01, "volume_Å3_per_atom": 16.43, "magnetic_order": "antiferromagnetic", "kind_of_order_is_decided_in_this_method": true, "net_moment_μB_per_formula_unit": 0.0, "formation_energy_with_spin_orbit_eV_per_atom": -2.501, "band_gap_with_spin_orbit_eV": 0.24, "dimensions_of_bonding": 3, "is_polar": false, "nearest_neighbours_Å": {"Ni–F": 2.01, "Tl–F": 2.41, "Cs–F": 3.04}, "neighbours": {"Cs1": "12 F (6 at 3.04 and 6 at 3.07 Å) [CsF₁₂ cuboctahedron]", "Cs2": "12 F (3 at 3.06, 6 at 3.08 and 3 at 3.17 Å) [CsF₁₂ cuboctahedron]", "Tl": "6 F at 2.41 Å [TlF₆ octahedron]", "Ni": "6 F (3 at 2.01 and 3 at 2.10 Å) [NiF₆ octahedron]", "F1": "2 Ni at 2.10 Å (180° apart) and 4 Cs (2 at 3.06 and 2 at 3.07 Å)", "F2": "1 Ni at 2.01 Å, 1 Tl at 2.41 Å (Ni–F–Tl 180°) and 4 Cs (1 at 3.04, 2 at 3.08 and 1 at 3.17 Å)"}, "shortest_distances_of_other_pairs_Å": {"Cs–Ni": 3.63, "Cs–Tl": 3.77}, "lowest_mixture_of_other_formulas": [{"formula": "CsNiF3", "space_group": "R-3m", "share_of_atoms": 0.333, "formation_energy_eV_per_atom": -2.626, "structure_is_from": "the Materials Project"}, {"formula": "Cs4Ni3F10", "space_group": "Cmce", "share_of_atoms": 0.283, "formation_energy_eV_per_atom": -2.671, "structure_is_from": "the Materials Project"}, {"formula": "Cs2TlF5", "space_group": "C2/m", "share_of_atoms": 0.267, "formation_energy_eV_per_atom": -2.593, "structure_is_by_analogy": true}, {"formula": "Tl2NiF4", "space_group": "I4/mmm", "share_of_atoms": 0.117, "formation_energy_eV_per_atom": -2.107, "structure_is_from": "the Materials Project"}], "energy_above_that_mixture_meV_per_atom": 57}, "notes_on_the_results": {"notes": ["Through its 6 F, Tl shares corners with 6 Ni. Through its 6 F, Ni shares corners with 3 Tl and 3 Ni (Ni–F–Ni 180°). That count leaves out Cs.", "Occupations of the d shells' natural orbitals, out of 1 for each spin, with U = 2.4 eV on Ni: Ni, majority 1.00 × 3, 0.99 × 2 and minority 1.00 × 3, 0.11 × 2.", "The electrons with a U may settle in several states, and this is the lowest that a search found in this cell.", "Spin–orbit coupling changes the gap by at most a third, and on average narrows the direct gaps by under a third of the least one, so the bands are taken not to be inverted by it. Its band edges weren't searched for again with spin–orbit coupling, so its gap with that may be too wide."]}, "run_times": {"relaxation_and_ground_state": ["The learned potential PET-OMat, first guess at the structure, which DFT may not use (15 atoms): 12 s on 4 vCPUs (AMD EPYC).", "Our DFT code, r²SCAN+U single point, 7 runs: from 6 s (15 atoms, 36 k-points, spin-polarised) to 13 s (15 atoms, 144 k-points, spin-polarised, light settings) on 4 vCPUs (AMD EPYC), summing to 56 s.", "Our DFT code, r²SCAN+U single point, 9 runs (spin-polarised): from 10 s to 61 s (both of those: 30 atoms, 72 k-points, light settings) on 16 vCPUs, summing to 3.9 min.", "Our DFT code, r²SCAN+U search for the lowest filling of the orbitals, 2 runs (spin-polarised, light settings): 8 s (30 atoms, 9 k-points) and 22 s (15 atoms, 18 k-points) on 4 vCPUs (AMD EPYC).", "Our DFT code, r²SCAN+U relaxation (15 atoms, 144 k-points, spin-polarised, 5 steps): 9 s on 16 vCPUs (AMD EPYC).", "Our DFT code, r²SCAN+U single point with band energies, 3 runs (30 atoms, spin-polarised): from 8 s (36 k-points, bands at 9 k-points) to 33 s (243 k-points, bands at 53 k-points) on 16 vCPUs (AMD EPYC), summing to 62 s.", "Our DFT code, r²SCAN+U+SOC single point with band energies (30 atoms, 36 k-points, bands at 9 k-points): 24 s on 16 vCPUs (AMD EPYC).", "Together these used 94 vCPU-minutes."]}}